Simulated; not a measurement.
{"formula": "Cu3GeSe3S", "space_group": "Cm", "property": "relaxed structure and formation energy", "method": {"name": "r²SCAN", "program": "dft", "known_error": "On compounds other than oxides and halides in our tests, it missed measured formation enthalpies by 0.06 eV per atom and volumes by 1.6% on average. Its competing phases and elements may have used any of our builds. Put on one zero, their energies agreed within 0.13 meV per atom in nine of ten, but about one magnetic run in fifty ended in another state."}, "notes": ["A learned potential took the relaxation's first steps, and DFT finished it. No distortion of lower symmetry was looked for, except any that an order of spins or orbitals brings, so the crystal may be unstable against one.", "The hull is built from a list of measured and predicted phases of these elements, in the same method. Most of those were relaxed by a learned potential and then loosely by DFT, which in a few left the potential's cell as it was.", "In our tests the cohesive energies of 22 transition metals missed by 0.4 eV per atom on average, and a compound carries its elements' errors in proportion.", "The states at the Fermi level are averaged over about 0.1 eV.", "A label such as Cu1 counts that element's sites, in the structure's order.", "The formation energy is relative to fcc Cu, diamond Ge, trigonal Se and orthorhombic S₈.", "Our list of phases has no other structure of this formula, so none was compared."], "structure": {"cell": {"a": 7.652, "b": 7.722, "c": 6.673, "beta": 124.76}, "sites": [["Cu", "2a", 0, 0, 0], ["Cu", "4b", 0.0227, 0.2633, 0.5231], ["Ge", "2a", 0.5202, 0, 0.0084], ["Se", "2a", 0.1374, 0, 0.7536], ["Se", "4b", 0.1433, 0.2472, 0.2643], ["S", "2a", 0.6397, 0, 0.763]], "relaxed_in": "r²SCAN", "before_relaxation": {"source": "a calculated one from the Open Quantum Materials Database", "space_group": "Cm", "cell": {"a": 7.77, "b": 7.839, "c": 6.718, "beta": 125.17}, "sites": [["Cu", "2a", 0, 0, 0], ["Cu", "4b", 0.0198, 0.2625, 0.521], ["Ge", "2a", 0.5194, 0, 0.0042], ["Se", "2a", 0.1344, 0, 0.7503], ["Se", "4b", 0.1411, 0.2472, 0.2632], ["S", "2a", 0.6399, 0, 0.7589]]}}, "values": {"formation_energy_eV_per_atom": -0.338, "energy_above_hull_meV_per_atom": 3, "cohesive_energy_eV_per_atom": 3.6, "band_gap_eV": 0.0, "states_at_fermi_level_per_eV_per_atom": 0.55, "unenhanced_sommerfeld_coefficient_mJ_per_K2_per_mol_of_atoms": 1.3, "density_g_per_cm3": 5.46, "volume_Å3_per_atom": 20.24, "magnetic_order": "none", "dimensions_of_bonding": 3, "is_polar": true, "nearest_neighbours_Å": {"Cu–S": 2.25, "Ge–S": 2.29, "Cu–Se": 2.38}, "neighbours": {"Cu1": "1 S at 2.26 Å and 3 Se at 2.40 Å [CuSSe₃ tetrahedron, angles 105 to 112°]", "Cu2": "1 S at 2.25 Å and 3 Se (1 at 2.38 and 2 at 2.39 Å) [CuSSe₃ tetrahedron, angles 106 to 113°]", "Ge": "1 S at 2.29 Å and 3 Se (2 at 2.40 and 1 at 2.41 Å) [GeSSe₃ tetrahedron]", "Se1": "3 Cu (2 at 2.39 and 1 at 2.40 Å) and 1 Ge at 2.41 Å", "Se2": "3 Cu (1 at 2.38, 1 at 2.39 and 1 at 2.40 Å) and 1 Ge at 2.40 Å", "S": "3 Cu (2 at 2.25 and 1 at 2.26 Å) and 1 Ge at 2.29 Å"}, "shortest_distances_of_other_pairs_Å": {"Cu–Cu": 3.66, "Cu–Ge": 3.7}, "lowest_mixture_of_other_formulas": [{"formula": "Cu3GeSe4", "space_group": "I-42m", "share_of_atoms": 0.75, "formation_energy_eV_per_atom": -0.312, "structure_is_from": "OQMD"}, {"formula": "Cu3GeS4", "space_group": "I-42m", "share_of_atoms": 0.25, "formation_energy_eV_per_atom": -0.429, "structure_is_from": "Alexandria"}], "energy_above_that_mixture_meV_per_atom": 3}, "notes_on_the_results": {"notes": ["Through its 3 Se and 1 S, each Cu shares corners with 8 Cu (Cu–S/Se–Cu 107 to 116°) and 4 Ge. Through its 3 Se and 1 S, Ge shares corners with 12 Cu.", "The relaxed crystal is itself among the listed phases, one from OQMD.", "No lower state came from starting with parallel or opposed spins."]}, "run_times": {"relaxation_and_ground_state": ["The learned potential PET-MAD, first guess at the structure, which DFT may not use (8 atoms): 12 s on 4 vCPUs (AMD EPYC).", "r²SCAN single point, 7 runs (8 atoms): from 20 s (240 k-points, light settings) to 41 s (200 k-points, spin-polarised, light settings) on 4 vCPUs (AMD EPYC), summing to 3.5 min.", "r²SCAN single point, 5 runs: from 13 s (16 atoms, 100 k-points, spin-polarised, light settings) to 21 s (16 atoms, 120 k-points, spin-polarised, light settings) on 16 vCPUs (AMD EPYC), summing to 82 s.", "r²SCAN relaxation (8 atoms, 245 k-points, 4 steps): 17 s on 16 vCPUs (AMD EPYC).", "r²SCAN single point with band energies (8 atoms, 245 k-points, bands at 408 k-points): 24 s on 16 vCPUs (AMD EPYC).", "Together these used 47 vCPU-minutes."]}}